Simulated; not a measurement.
{"formula": "CaV3O8", "space_group": "C2/m", "property": "a calculation that gave no result", "of": {"calculation": "a core-hole calculation", "settings": {"element": "V", "functional": "hse06"}}, "method": {"name": "a core-hole calculation in HSE06, for the crystal as relaxed in r²SCAN+U (U = 1 eV on V)", "program": "dft"}, "notes": ["The remaining notes are on the crystal's structure and ground state.", "r²SCAN+U can choose the wrong magnetic order, or give one to a crystal that really has none.", "A U can give moments to a compound with one d electron that really has none, as it does the metal SrVO₃, and VO₂, whose ions really pair."], "caution": "The crystal's structure or ground state is in some doubt; see the notes after the results.", "structure": {"cell": {"a": 8.387, "b": 5.614, "c": 6.78, "beta": 90.91}, "sites": [["Ca", "2a", 0, 0, 0], ["V", "2c", 0, 0, 0.5], ["V", "4i", 0.3629, 0, 0.726], ["O", "4i", 0.2172, 0, 0.5434], ["O", "4i", 0.2794, 0, 0.9427], ["O", "8j", 0.0237, 0.2402, 0.2903]], "relaxed_in": "r²SCAN+U (U = 1 eV on V)", "starting_structure": "a calculated one from the Open Quantum Materials Database"}, "ground_state": {"method": "r²SCAN+U", "program": "dft", "energy_above_hull_meV_per_atom": 16, "magnetic_order": "ferromagnetic", "kind_of_order_is_decided_in_this_method": false}, "notes_on_the_results": {"notes": ["The DFT code gave no binding energy, since with the hole the supercell's moments or occupations changed by more than it allows for a hole.", "The remaining notes are on the crystal's structure and ground state.", "Learned potentials relaxed some other structures of this formula and put them higher, and DFT didn't calculate them, so one may still be lower.", "The magnetic order is undecided, since the lowest states are too close to rank with confidence.", "The gap depends on the order: in r²SCAN+U and on the same k-points, another state, with opposed spins and no net moment, has a gap that is 0.19 eV wider."]}, "run_times": {"this_calculation": ["HSE06 single point (12 atoms, 48 k-points, spin-polarised): 72 s on 16 vCPUs (AMD EPYC).", "PBEsol+U DFPT permittivity and Born charges with their ground state (12 atoms, 245 k-points, 384-point k-mesh for the field's response in a reduced basis, spin-polarised): 2.8 min on 16 vCPUs (AMD EPYC).", "pydefect, image-charge correction: 2 s on 4 vCPUs (Intel Xeon).", "HSE06 ΔSCF core-level binding energy from a ground state and a core-hole run, with its final state rejected (48 atoms, 12 k-points, spin-polarised): 51 min on 16 vCPUs (AMD EPYC).", "Together these used 15 vCPU-hours."]}}